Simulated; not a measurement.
{"material": "amorphous La₀.₇Be₀.₃O₀.₈₂N₀.₃₅ on GaSb", "family": "amorphous insulators on silicon, germanium and other cubic channels", "design": {"channel": "GaSb", "host": "La", "guest": "Be", "share": 0.3, "nitrogen": 0.3}, "what": "one periodic stack of amorphous La₀.₇Be₀.₃O₀.₈₂N₀.₃₅ and GaSb(001), with two interfaces", "formula": "Be22Ga48La51N29O67Sb40", "method": "A stack is periodic, with two abrupt interfaces on GaSb(001), and has no native oxide, interlayer, hydrogen or fixed charge. Both of the channel's faces end in Ga. The insulator has just enough extra anions to take the electrons of the faces' cut bonds. The insulator was melted and quenched between the faces by the learned potential PET-MAD, with every mass set to 25 u, under restraints that keep the channel whole, its back bonds free of anions, the anions apart and the film unpolarised. Then r²SCAN relaxed it for up to about eight steps at one k-point, with the channel's inner planes held, and lined up the two sides by the potentials at their atoms. The insulator's edges are medians over 6 cells of the glass alone, which PET-MAD quenched and r²SCAN relaxed. They are from PBE0 with 1/ε∞ of exact exchange, in one snapshot of PET-MAD's zero-point and 300 K vibrations. The channel's edges are HSE06's at r²SCAN's lattice, with the valence edge raised as spin–orbit coupling raises r²SCAN's. The code is our DFT code, but for the channel's lattice and spin–orbit shift and the glass's ε∞, which are VASP's.", "check_against_measurements": {"summary": "This method failed its check, against internal photoemission from one group on 12 channels and photoemission from seven groups on silicon. Between channels, a change in the insulator's conduction edge over the channel's valence edge was 0.68 eV off (root mean square), where 0.5 was allowed and predicting no change gives 0.70. A change of insulator was 0.69 eV off for electrons, against 0.64, and 0.87 for holes, against 0.92. Without silica, both were about twice as far off as predicting no change. Against internal photoemission, the conduction edges of insulators other than silica lay 0.5 eV too low on silicon, on average, and 0.5 eV too high on germanium. Barriers for holes were 0.7 eV too high on average, and Al₂O₃'s and HfO₂'s on silicon 0.9 to 2.3 eV too high. Nine of the alloy channels weren't compared, SiGe among them. The channel's gap, which the barrier for electrons subtracts, is unchecked, as are the density, the permittivity and the bonds.", "properties": {}}, "caveats": ["The potential feels no long-range field, and it sets where the ions near the interface end up, and so the interface's dipole. Melting eight pairs again in r²SCAN moved their mean barriers by up to 0.7 eV, and the standard errors leave that out.", "A stack has a gap if r²SCAN gives it over 0.3 eV at its one k-point. The others are averaged in, and the mean is unsound if they are the majority.", "By our own rule, a cell is partly crystallised if its cations' strongest Bragg peak is over half a perfect crystal's. Glassy ones have 0.15 to 0.4 of it, and some lie between.", "The hybrid's gaps of these glasses can miss those of real films by about 2 eV either way. Silica's is 9.9 eV against a measured 8.9 (Afanas'ev and Stesmans, 2000)."], "this_stack": {"electron_barrier_ev": 1.506, "hole_barrier_ev": 1.4, "r2scan_gap_at_one_k_point_ev": 0.972}, "mean_of_all_stacks": {"electron_barrier_ev": 1.613, "hole_barrier_ev": 1.289, "percent_with_a_gap": 60.0}, "partly_crystallised": false, "strongest_bragg_peak_of_the_cations": 0.213, "mean_atom_of_the_channel_faces": {"bonds_to_insulator_anions": 1.938, "bonds_to_insulator_cations": 0.0, "bonds_along_the_face": 0.0, "share_with_under_four_bonds": 0.062}, "largest_force_left_ev_angstrom": 0.151, "quench_ps": 13.8, "structure_from_learned_potential": {"lattice_angstrom": [[12.272, 0.0, 0.0], [0.0, 12.272, 0.0], [0.0, 0.0, 35.699]], "sites_fractional": [["Ga", 0.9949, 0.9874, 0.4283], ["Ga", 0.3164, 0.265, 0.4387], ["Ga", 0.0336, 0.5335, 0.4205], ["Ga", 0.2171, 0.7151, 0.4326], ["Ga", 0.5524, 0.0444, 0.436], ["Ga", 0.7557, 0.2195, 0.4386], ["Ga", 0.4578, 0.4633, 0.4212], ["Ga", 0.8174, 0.7825, 0.4335], ["Sb", 0.1466, 0.3683, 0.3876], ["Sb", 0.3972, 0.1263, 0.3889], ["Sb", 0.1319, 0.8718, 0.3871], ["Sb", 0.3751, 0.6331, 0.3874], ["Sb", 0.6349, 0.3712, 0.3914], ["Sb", 0.882, 0.1283, 0.387], ["Sb", 0.6424, 0.8795, 0.3937], ["Sb", 0.883, 0.6373, 0.3831], ["Ga", 0.0082, 0.2581, 0.3449], ["Ga", 0.2539, 0.0028, 0.3446], ["Ga", 0.0072, 0.7579, 0.3412], ["Ga", 0.2532, 0.5017, 0.344], ["Ga", 0.5086, 0.2567, 0.3436], ["Ga", 0.7541, 0.0033, 0.3449], ["Ga", 0.5076, 0.7569, 0.3461], ["Ga", 0.7488, 0.5015, 0.3445], ["Sb", 0.125, 0.125, 0.3008], ["Sb", 0.375, 0.375, 0.3008], ["Sb", 0.125, 0.625, 0.3008], ["Sb", 0.375, 0.875, 0.3008], ["Sb", 0.625, 0.125, 0.3008], ["Sb", 0.875, 0.375, 0.3008], ["Sb", 0.625, 0.625, 0.3008], ["Sb", 0.875, 0.875, 0.3008], ["Ga", 0.0, 0.0, 0.2578], ["Ga", 0.25, 0.25, 0.2578], ["Ga", 0.0, 0.5, 0.2578], ["Ga", 0.25, 0.75, 0.2578], ["Ga", 0.5, 0.0, 0.2578], ["Ga", 0.75, 0.25, 0.2578], ["Ga", 0.5, 0.5, 0.2578], ["Ga", 0.75, 0.75, 0.2578], ["Sb", 0.125, 0.375, 0.2148], ["Sb", 0.375, 0.125, 0.2148], ["Sb", 0.125, 0.875, 0.2148], ["Sb", 0.375, 0.625, 0.2148], ["Sb", 0.625, 0.375, 0.2148], ["Sb", 0.875, 0.125, 0.2148], ["Sb", 0.625, 0.875, 0.2148], ["Sb", 0.875, 0.625, 0.2148], ["Ga", 0.0, 0.25, 0.1719], ["Ga", 0.25, 0.0, 0.1719], ["Ga", 0.0, 0.75, 0.1719], ["Ga", 0.25, 0.5, 0.1719], ["Ga", 0.5, 0.25, 0.1719], ["Ga", 0.75, 0.0, 0.1719], ["Ga", 0.5, 0.75, 0.1719], ["Ga", 0.75, 0.5, 0.1719], ["Sb", 0.125, 0.125, 0.1289], ["Sb", 0.375, 0.375, 0.1289], ["Sb", 0.125, 0.625, 0.1289], ["Sb", 0.375, 0.875, 0.1289], ["Sb", 0.625, 0.125, 0.1289], ["Sb", 0.875, 0.375, 0.1289], ["Sb", 0.625, 0.625, 0.1289], ["Sb", 0.875, 0.875, 0.1289], ["Ga", 0.9938, 0.0026, 0.0855], ["Ga", 0.2481, 0.2518, 0.0882], ["Ga", 0.9995, 0.5018, 0.0848], ["Ga", 0.2489, 0.7469, 0.0838], ["Ga", 0.5016, 0.9971, 0.0862], ["Ga", 0.7488, 0.2505, 0.0833], ["Ga", 0.5045, 0.4949, 0.0843], ["Ga", 0.748, 0.7506, 0.087], ["Sb", 0.1289, 0.3705, 0.0429], ["Sb", 0.3641, 0.1188, 0.047], ["Sb", 0.1051, 0.8672, 0.0428], ["Sb", 0.3788, 0.6171, 0.0395], ["Sb", 0.6176, 0.367, 0.0381], ["Sb", 0.8723, 0.1226, 0.0391], ["Sb", 0.6285, 0.8726, 0.042], ["Sb", 0.8575, 0.6206, 0.0412], ["Ga", 0.0345, 0.2091, 0.9979], ["Ga", 0.2137, 0.0184, 0.0062], ["Ga", 0.9429, 0.7806, 0.9983], ["Ga", 0.2791, 0.4593, 0.9937], ["Ga", 0.4492, 0.2638, 0.002], ["Ga", 0.7545, 0.9867, 0.9945], ["Ga", 0.5479, 0.7138, 0.9989], ["Ga", 0.7187, 0.5053, 0.9904], ["La", 0.3188, 0.2211, 0.5417], ["N", 0.1203, 0.4459, 0.7434], ["Be", 0.2269, 0.4104, 0.7676], ["N", 0.6173, 0.2455, 0.6163], ["La", 0.8966, 0.4699, 0.8548], ["N", 0.6598, 0.6902, 0.6602], ["La", 0.9064, 0.712, 0.5397], ["N", 0.3592, 0.3494, 0.9703], ["Be", 0.997, 0.9415, 0.6828], ["La", 0.481, 0.8753, 0.7733], ["N", 0.8977, 0.6417, 0.8233], ["O", 0.3964, 0.1338, 0.896], ["O", 0.7252, 0.5574, 0.8733], ["O", 0.272, 0.3231, 0.6554], ["O", 0.472, 0.228, 0.6896], ["N", 0.8483, 0.2318, 0.641], ["N", 0.1773, 0.0917, 0.8844], ["O", 0.3382, 0.6698, 0.607], ["O", 0.0351, 0.5761, 0.8987], ["O", 0.0606, 0.9165, 0.7193], ["La", 0.2977, 0.7278, 0.9585], ["La", 0.6171, 0.6042, 0.724], ["La", 0.4867, 0.3884, 0.6199], ["N", 0.2775, 0.1239, 0.7281], ["La", 0.3575, 0.7932, 0.8553], ["O", 0.6824, 0.0335, 0.6491], ["O", 0.2121, 0.6739, 0.8345], ["Be", 0.9382, 0.3237, 0.463], ["La", 0.8436, 0.2687, 0.923], ["O", 0.4832, 0.9801, 0.4775], ["O", 0.5069, 0.167, 0.9657], ["O", 0.7276, 0.0555, 0.5656], ["La", 0.4598, 0.9817, 0.9504], ["La", 0.2245, 0.5417, 0.8864], ["O", 0.4782, 0.2655, 0.8262], ["O", 0.2699, 0.1006, 0.5953], ["O", 0.6867, 0.1656, 0.7893], ["N", 0.1302, 0.1058, 0.9734], ["O", 0.517, 0.691, 0.5237], ["La", 0.5535, 0.0623, 0.6], ["La", 0.5006, 0.7416, 0.5875], ["Be", 0.0598, 0.6787, 0.924], ["O", 0.4904, 0.8928, 0.6329], ["La", 0.6179, 0.8766, 0.6814], ["La", 0.858, 0.691, 0.6671], ["Be", 0.9993, 0.5717, 0.6056], ["N", 0.3778, 0.3975, 0.4589], ["O", 0.0775, 0.6389, 0.5706], ["O", 0.3731, 0.653, 0.9016], ["O", 0.7589, 0.698, 0.472], ["O", 0.8192, 0.1046, 0.8774], ["La", 0.0033, 0.1123, 0.8497], ["La", 0.6752, 0.2374, 0.5281], ["N", 0.8235, 0.2713, 0.7217], ["Be", 0.8972, 0.2568, 0.6829], ["Be", 0.2039, 0.7419, 0.7954], ["La", 0.3921, 0.4033, 0.7087], ["La", 0.9718, 0.3255, 0.5412], ["N", 0.5944, 0.0208, 0.7371], ["O", 0.9495, 0.4455, 0.4527], ["La", 0.2966, 0.1976, 0.8361], ["O", 0.1553, 0.7537, 0.9118], ["O", 0.8855, 0.8808, 0.6695], ["La", 0.4661, 0.502, 0.5218], ["O", 0.7615, 0.8719, 0.525], ["La", 0.2041, 0.7443, 0.527], ["Be", 0.8974, 0.3342, 0.6142], ["O", 0.4811, 0.7878, 0.9566], ["La", 0.1238, 0.9487, 0.9262], ["O", 0.0557, 0.6192, 0.6451], ["N", 0.004, 0.307, 0.9579], ["La", 0.7307, 0.3588, 0.7754], ["N", 0.6798, 0.0323, 0.9508], ["O", 0.9957, 0.2778, 0.8794], ["La", 0.7086, 0.689, 0.8275], ["O", 0.523, 0.7731, 0.8262], ["La", 0.9444, 0.9815, 0.5217], ["O", 0.6264, 0.5428, 0.7926], ["O", 0.8641, 0.8891, 0.9731], ["O", 0.5301, 0.368, 0.7534], ["La", 0.4588, 0.3143, 0.9138], ["Be", 0.117, 0.1721, 0.4734], ["O", 0.6453, 0.4302, 0.5187], ["O", 0.3308, 0.9298, 0.9002], ["La", 0.085, 0.1672, 0.6192], ["O", 0.816, 0.447, 0.9549], ["N", 0.5719, 0.5555, 0.599], ["La", 0.4689, 0.4499, 0.8094], ["O", 0.0271, 0.7059, 0.7092], ["O", 0.2842, 0.9189, 0.9724], ["N", 0.5035, 0.7624, 0.7223], ["O", 0.0428, 0.2705, 0.477], ["La", 0.3778, 0.6901, 0.673], ["N", 0.2264, 0.5941, 0.6943], ["O", 0.3007, 0.8228, 0.7903], ["N", 0.3865, 0.3893, 0.5654], ["O", 0.5034, 0.1391, 0.5382], ["La", 0.465, 0.1706, 0.7599], ["N", 0.8066, 0.3206, 0.576], ["La", 0.5819, 0.6471, 0.911], ["Be", 0.2212, 0.1948, 0.7611], ["Be", 0.6901, 0.9519, 0.5461], ["La", 0.0027, 0.283, 0.7528], ["La", 0.1827, 0.4397, 0.4818], ["Be", 0.6623, 0.4487, 0.8655], ["O", 0.8663, 0.5267, 0.5259], ["O", 0.2121, 0.886, 0.576], ["O", 0.2729, 0.5629, 0.5237], ["O", 0.2837, 0.3003, 0.7757], ["N", 0.818, 0.2895, 0.48], ["N", 0.733, 0.3498, 0.8473], ["Be", 0.1099, 0.6484, 0.6834], ["La", 0.2849, 0.9931, 0.4677], ["O", 0.0266, 0.2649, 0.6863], ["O", 0.3129, 0.5067, 0.7633], ["O", 0.8941, 0.8996, 0.4531], ["N", 0.0484, 0.0062, 0.6455], ["La", 0.1117, 0.4242, 0.6692], ["O", 0.3395, 0.0026, 0.5318], ["La", 0.7723, 0.4946, 0.4732], ["N", 0.1284, 0.609, 0.453], ["O", 0.9956, 0.1351, 0.5642], ["Be", 0.7474, 0.2577, 0.6101], ["O", 0.8097, 0.6097, 0.7264], ["O", 0.5375, 0.4609, 0.8754], ["O", 0.2039, 0.539, 0.9554], ["La", 0.6717, 0.199, 0.6818], ["O", 0.9981, 0.6957, 0.9599], ["O", 0.6478, 0.2426, 0.9197], ["La", 0.1935, 0.9777, 0.7638], ["Be", 0.055, 0.8012, 0.7367], ["N", 0.4952, 0.5271, 0.6749], ["La", 0.9936, 0.4948, 0.9713], ["Be", 0.2148, 0.5427, 0.735], ["Be", 0.4739, 0.0177, 0.5228], ["N", 0.6242, 0.6091, 0.9716], ["N", 0.084, 0.772, 0.7802], ["La", 0.0806, 0.8325, 0.6147], ["N", 0.0036, 0.4168, 0.6092], ["O", 0.9836, 0.9255, 0.8791], ["La", 0.8537, 0.0197, 0.6203], ["N", 0.1235, 0.1477, 0.7903], ["O", 0.5616, 0.9275, 0.5457], ["La", 0.7473, 0.5017, 0.5778], ["O", 0.3753, 0.0486, 0.7991], ["N", 0.2489, 0.1886, 0.4776], ["La", 0.6512, 0.1843, 0.8539], ["O", 0.6452, 0.1382, 0.4602], ["O", 0.9345, 0.8824, 0.5808], ["O", 0.8793, 0.6289, 0.6015], ["Be", 0.6233, 0.1516, 0.9487], ["O", 0.2745, 0.8048, 0.47], ["Be", 0.3034, 0.0507, 0.8928], ["La", 0.6064, 0.8122, 0.4904], ["Be", 0.6756, 0.0769, 0.7623], ["La", 0.7991, 0.9279, 0.9084], ["La", 0.2243, 0.5015, 0.5821], ["La", 0.1619, 0.2541, 0.9256], ["La", 0.0284, 0.7566, 0.8448], ["Be", 0.2735, 0.9928, 0.57], ["O", 0.2821, 0.3589, 0.8798], ["La", 0.9661, 0.5906, 0.7627], ["O", 0.1612, 0.3606, 0.5422], ["O", 0.0743, 0.0492, 0.4692], ["O", 0.0396, 0.8231, 0.516], ["O", 0.9106, 0.4128, 0.7909], ["Be", 0.5866, 0.5909, 0.6435], ["O", 0.6963, 0.7911, 0.8852], ["La", 0.3218, 0.1403, 0.6684]]}, "structure_after_r2scan": {"lattice_angstrom": [[12.272, 0.0, 0.0], [0.0, 12.272, 0.0], [0.0, 0.0, 35.699]], "sites_fractional": [["Ga", 0.989, 0.9819, 0.4274], ["Ga", 0.3117, 0.2603, 0.4369], ["Ga", 0.0295, 0.5349, 0.4224], ["Ga", 0.2169, 0.7119, 0.4309], ["Ga", 0.549, 0.0399, 0.4342], ["Ga", 0.7496, 0.2207, 0.4369], ["Ga", 0.4542, 0.4571, 0.4211], ["Ga", 0.8049, 0.7812, 0.4327], ["Sb", 0.1413, 0.3704, 0.3875], ["Sb", 0.3967, 0.1257, 0.3873], ["Sb", 0.1289, 0.8689, 0.3863], ["Sb", 0.3763, 0.6297, 0.3874], ["Sb", 0.6327, 0.3704, 0.3904], ["Sb", 0.8808, 0.1274, 0.3869], ["Sb", 0.6397, 0.8797, 0.3919], ["Sb", 0.8825, 0.6375, 0.3837], ["Ga", 0.0068, 0.2567, 0.3447], ["Ga", 0.2534, 0.0019, 0.3448], ["Ga", 0.0053, 0.7561, 0.3407], ["Ga", 0.2519, 0.5003, 0.3437], ["Ga", 0.5081, 0.2563, 0.3427], ["Ga", 0.7541, 0.0032, 0.3445], ["Ga", 0.5072, 0.7563, 0.3458], ["Ga", 0.7498, 0.5024, 0.3447], ["Sb", 0.125, 0.125, 0.3008], ["Sb", 0.375, 0.375, 0.3008], ["Sb", 0.125, 0.625, 0.3008], ["Sb", 0.375, 0.875, 0.3008], ["Sb", 0.625, 0.125, 0.3008], ["Sb", 0.875, 0.375, 0.3008], ["Sb", 0.625, 0.625, 0.3008], ["Sb", 0.875, 0.875, 0.3008], ["Ga", 0.0, 0.0, 0.2578], ["Ga", 0.25, 0.25, 0.2578], ["Ga", 0.0, 0.5, 0.2578], ["Ga", 0.25, 0.75, 0.2578], ["Ga", 0.5, 0.0, 0.2578], ["Ga", 0.75, 0.25, 0.2578], ["Ga", 0.5, 0.5, 0.2578], ["Ga", 0.75, 0.75, 0.2578], ["Sb", 0.125, 0.375, 0.2148], ["Sb", 0.375, 0.125, 0.2148], ["Sb", 0.125, 0.875, 0.2148], ["Sb", 0.375, 0.625, 0.2148], ["Sb", 0.625, 0.375, 0.2148], ["Sb", 0.875, 0.125, 0.2148], ["Sb", 0.625, 0.875, 0.2148], ["Sb", 0.875, 0.625, 0.2148], ["Ga", 0.0, 0.25, 0.1719], ["Ga", 0.25, 0.0, 0.1719], ["Ga", 0.0, 0.75, 0.1719], ["Ga", 0.25, 0.5, 0.1719], ["Ga", 0.5, 0.25, 0.1719], ["Ga", 0.75, 0.0, 0.1719], ["Ga", 0.5, 0.75, 0.1719], ["Ga", 0.75, 0.5, 0.1719], ["Sb", 0.125, 0.125, 0.1289], ["Sb", 0.375, 0.375, 0.1289], ["Sb", 0.125, 0.625, 0.1289], ["Sb", 0.375, 0.875, 0.1289], ["Sb", 0.625, 0.125, 0.1289], ["Sb", 0.875, 0.375, 0.1289], ["Sb", 0.625, 0.625, 0.1289], ["Sb", 0.875, 0.875, 0.1289], ["Ga", 0.9936, 0.0031, 0.0871], ["Ga", 0.2469, 0.2529, 0.0884], ["Ga", 0.9983, 0.5025, 0.0844], ["Ga", 0.2493, 0.7462, 0.0842], ["Ga", 0.5012, 0.997, 0.0857], ["Ga", 0.747, 0.2517, 0.0838], ["Ga", 0.5036, 0.4955, 0.0842], ["Ga", 0.7463, 0.7514, 0.0867], ["Sb", 0.126, 0.3696, 0.0431], ["Sb", 0.359, 0.1164, 0.0472], ["Sb", 0.1016, 0.8647, 0.0454], ["Sb", 0.3746, 0.6156, 0.0398], ["Sb", 0.6141, 0.365, 0.038], ["Sb", 0.8726, 0.1225, 0.0416], ["Sb", 0.6275, 0.8728, 0.0414], ["Sb", 0.8542, 0.618, 0.0413], ["Ga", 0.0296, 0.2103, 1.0], ["Ga", 0.2038, 0.0161, 0.0079], ["Ga", 0.943, 0.7793, 0.0002], ["Ga", 0.2726, 0.4576, 0.9939], ["Ga", 0.4446, 0.2615, 0.0024], ["Ga", 0.7604, 0.9889, 0.9962], ["Ga", 0.5395, 0.7145, 0.9998], ["Ga", 0.7122, 0.5058, 0.9905], ["La", 0.3118, 0.215, 0.5397], ["N", 0.1061, 0.4323, 0.7447], ["Be", 0.2143, 0.3955, 0.7676], ["N", 0.6054, 0.2403, 0.6152], ["La", 0.8765, 0.4581, 0.8551], ["N", 0.6455, 0.6845, 0.6592], ["La", 0.8858, 0.7094, 0.5407], ["N", 0.3557, 0.3489, 0.9712], ["Be", 0.9974, 0.9304, 0.6802], ["La", 0.4639, 0.8628, 0.773], ["N", 0.8814, 0.6304, 0.8236], ["O", 0.3716, 0.1276, 0.8999], ["O", 0.706, 0.55, 0.8733], ["O", 0.2549, 0.3138, 0.6548], ["O", 0.4549, 0.2126, 0.6879], ["N", 0.8368, 0.2215, 0.6396], ["N", 0.1574, 0.079, 0.8861], ["O", 0.3186, 0.6624, 0.6082], ["O", 0.0237, 0.5712, 0.9013], ["O", 0.0572, 0.9012, 0.7172], ["La", 0.2894, 0.7247, 0.9579], ["La", 0.6022, 0.5957, 0.7231], ["La", 0.4713, 0.3806, 0.6192], ["N", 0.2641, 0.1108, 0.7293], ["La", 0.3388, 0.7896, 0.8557], ["O", 0.6711, 0.0236, 0.6482], ["O", 0.1968, 0.6612, 0.834], ["Be", 0.933, 0.3228, 0.4616], ["La", 0.8307, 0.2516, 0.9269], ["O", 0.4784, 0.9771, 0.4753], ["O", 0.5012, 0.1611, 0.9669], ["O", 0.72, 0.0476, 0.5648], ["La", 0.4389, 0.9822, 0.9523], ["La", 0.2154, 0.5346, 0.8866], ["O", 0.464, 0.2524, 0.8269], ["O", 0.2641, 0.0915, 0.5921], ["O", 0.6829, 0.1554, 0.7882], ["N", 0.1197, 0.1029, 0.9753], ["O", 0.5029, 0.6857, 0.5244], ["La", 0.5424, 0.057, 0.5987], ["La", 0.4799, 0.7344, 0.5878], ["Be", 0.0552, 0.6758, 0.9244], ["O", 0.4732, 0.8909, 0.632], ["La", 0.5978, 0.8682, 0.68], ["La", 0.8462, 0.6843, 0.6667], ["Be", 0.9852, 0.567, 0.6046], ["N", 0.3739, 0.3912, 0.4583], ["O", 0.0613, 0.631, 0.5701], ["O", 0.3639, 0.6501, 0.9018], ["O", 0.7431, 0.6936, 0.4699], ["O", 0.8069, 0.0944, 0.8771], ["La", 0.9886, 0.1032, 0.8501], ["La", 0.6666, 0.232, 0.5267], ["N", 0.8086, 0.2669, 0.7197], ["Be", 0.8841, 0.2479, 0.6815], ["Be", 0.1881, 0.7296, 0.7956], ["La", 0.3775, 0.3915, 0.7074], ["La", 0.9588, 0.3271, 0.5393], ["N", 0.5792, 0.0088, 0.7379], ["O", 0.9476, 0.447, 0.4552], ["La", 0.2834, 0.1838, 0.8365], ["O", 0.1477, 0.749, 0.9095], ["O", 0.887, 0.8715, 0.6669], ["La", 0.4565, 0.4964, 0.5225], ["O", 0.7492, 0.864, 0.5242], ["La", 0.183, 0.731, 0.5211], ["Be", 0.8855, 0.323, 0.6125], ["O", 0.4719, 0.7886, 0.9578], ["La", 0.102, 0.9384, 0.9288], ["O", 0.0413, 0.6109, 0.6443], ["N", 0.9942, 0.3046, 0.9595], ["La", 0.7167, 0.3514, 0.7732], ["N", 0.6948, 0.0471, 0.9533], ["O", 0.9785, 0.2659, 0.8815], ["La", 0.6923, 0.6808, 0.8273], ["O", 0.5052, 0.767, 0.8275], ["La", 0.9325, 0.977, 0.5198], ["O", 0.6089, 0.5365, 0.7919], ["O", 0.8683, 0.8899, 0.9745], ["O", 0.5178, 0.3534, 0.7521], ["La", 0.4451, 0.3077, 0.9133], ["Be", 0.1085, 0.1673, 0.4715], ["O", 0.6346, 0.4238, 0.5181], ["O", 0.3173, 0.9223, 0.9024], ["La", 0.0784, 0.1566, 0.6145], ["O", 0.8034, 0.4412, 0.9545], ["N", 0.5548, 0.5483, 0.599], ["La", 0.4548, 0.436, 0.8084], ["O", 0.0125, 0.6921, 0.7096], ["O", 0.2719, 0.9146, 0.9744], ["N", 0.4879, 0.7517, 0.7221], ["O", 0.0361, 0.2666, 0.4745], ["La", 0.3573, 0.6797, 0.6741], ["N", 0.2085, 0.5798, 0.6945], ["O", 0.2843, 0.8107, 0.7905], ["N", 0.3759, 0.3811, 0.5646], ["O", 0.4972, 0.1352, 0.5357], ["La", 0.4489, 0.157, 0.7586], ["N", 0.7964, 0.3108, 0.5748], ["La", 0.5701, 0.644, 0.9117], ["Be", 0.2067, 0.1824, 0.762], ["Be", 0.6791, 0.946, 0.5449], ["La", 0.9882, 0.2716, 0.752], ["La", 0.1787, 0.4304, 0.4812], ["Be", 0.6422, 0.4428, 0.8649], ["O", 0.8496, 0.5232, 0.5268], ["O", 0.203, 0.8782, 0.5697], ["O", 0.2613, 0.5556, 0.5239], ["O", 0.2713, 0.2863, 0.776], ["N", 0.8132, 0.2882, 0.4786], ["N", 0.7127, 0.3463, 0.8448], ["Be", 0.094, 0.637, 0.6828], ["La", 0.2788, 0.9895, 0.4659], ["O", 0.0126, 0.254, 0.686], ["O", 0.3, 0.4913, 0.7622], ["O", 0.8825, 0.8994, 0.451], ["N", 0.0508, 0.9976, 0.6439], ["La", 0.092, 0.4139, 0.6681], ["O", 0.3339, 0.0004, 0.5287], ["La", 0.7638, 0.4914, 0.4733], ["N", 0.1285, 0.6084, 0.454], ["O", 0.9849, 0.1283, 0.5611], ["Be", 0.7356, 0.2485, 0.6088], ["O", 0.7951, 0.5991, 0.7256], ["O", 0.5184, 0.4539, 0.8753], ["O", 0.1985, 0.5355, 0.9554], ["La", 0.659, 0.1903, 0.6806], ["O", 0.0054, 0.7004, 0.9619], ["O", 0.6331, 0.2383, 0.9182], ["La", 0.1759, 0.9662, 0.7651], ["Be", 0.0436, 0.788, 0.736], ["N", 0.4798, 0.5204, 0.6752], ["La", 0.9816, 0.4919, 0.968], ["Be", 0.1988, 0.5275, 0.7351], ["Be", 0.4672, 0.0143, 0.5206], ["N", 0.6186, 0.6115, 0.9727], ["N", 0.0681, 0.762, 0.7803], ["La", 0.0784, 0.8233, 0.6117], ["N", 0.9884, 0.4093, 0.6082], ["O", 0.9672, 0.9139, 0.8813], ["La", 0.845, 0.011, 0.6199], ["N", 0.1101, 0.1368, 0.7915], ["O", 0.551, 0.9246, 0.5442], ["La", 0.7332, 0.4924, 0.579], ["O", 0.359, 0.0363, 0.8002], ["N", 0.2406, 0.1856, 0.4752], ["La", 0.6415, 0.1787, 0.8524], ["O", 0.641, 0.1356, 0.4576], ["O", 0.9268, 0.8778, 0.5797], ["O", 0.8639, 0.6215, 0.6021], ["Be", 0.6163, 0.1509, 0.9491], ["O", 0.2736, 0.8017, 0.4685], ["Be", 0.2829, 0.0408, 0.8952], ["La", 0.5904, 0.8057, 0.4899], ["Be", 0.6617, 0.0669, 0.7621], ["La", 0.7866, 0.9226, 0.9097], ["La", 0.2103, 0.4937, 0.5819], ["La", 0.1481, 0.2448, 0.9252], ["La", 0.0128, 0.7447, 0.8452], ["Be", 0.2661, 0.9852, 0.566], ["O", 0.2671, 0.352, 0.8794], ["La", 0.9495, 0.5783, 0.7627], ["O", 0.1503, 0.3517, 0.5419], ["O", 0.0672, 0.044, 0.4683], ["O", 0.0175, 0.8123, 0.5128], ["O", 0.8967, 0.4007, 0.7914], ["Be", 0.5703, 0.5843, 0.6436], ["O", 0.6847, 0.784, 0.8856], ["La", 0.2989, 0.1282, 0.6686]]}, "definitions": "The barrier for holes is the channel's valence edge less the insulator's, and that for electrons is the insulator's conduction edge less the channel's. By our own rule, the glass's valence edge passes over one filled level for every 20 anions, which in oxides usually puts it 0.2 to 0.7 eV under the highest, and with nitrogen can put it further. Its conduction edge passes over up to as many empty levels that are spread over fewer than ten atoms.", "run_times": ["r²SCAN and HSE06 on the channel's crystal in our DFT code (8 atoms): 64 s on 16 vCPUs (AMD EPYC).", "melt, quench and vibrations of the glass with PET-MAD, 6 runs (102 atoms): 1,011 to 2,398 s each on 4 vCPUs (AMD EPYC, Intel Xeon).", "r²SCAN relaxation of the glass in our DFT code, 6 runs (102 atoms): 305 to 897 s each on 16 vCPUs (Intel Xeon).", "levels of the glass in our DFT code, once with HSE06 and twice with dielectric-dependent PBE0, 6 runs (102 atoms): 375 to 579 s each on 16 vCPUs (Intel Xeon).", "melt and quench of the insulator on the channel with PET-MAD, 10 runs (257 atoms): 570 to 1,571 s each on 16 vCPUs (AMD EPYC).", "r²SCAN relaxation of the stack in our DFT code, 10 runs (257 atoms): 537 to 1,566 s each on 16 vCPUs (AMD EPYC, Intel Xeon)."]}